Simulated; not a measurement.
{"formula": "MnTh2N3", "space_group": "Immm", "property": "relaxed structure and formation energy", "method": {"name": "r²SCAN", "program": "our DFT code", "known_error": "On magnetic metals in our tests, it missed measured formation enthalpies by 0.08 eV per atom and volumes by 2% on average. Its competing phases and elements may have used any of our builds. Put on one zero, their energies agreed within 0.13 meV per atom in nine of ten, but about one magnetic run in fifty ended in another state."}, "notes": ["A learned potential took the relaxation's first steps, and DFT finished it. No distortion of lower symmetry was looked for, except any that an order of spins or orbitals brings, so the crystal may be unstable against one.", "The values with spin–orbit coupling rest on a further run, with no atom moved and the spins started along c. All the others leave it out. In our tests on ThN and ThTe, the coupling raised the formation energy by 0.01 eV per atom in our DFT code, but by 0.06 and 0.03 in VASP.", "The hull is built from a list of measured and predicted phases of these elements, in the same method. Most of those were relaxed by a learned potential and then loosely by DFT, which in a few left the potential's cell as it was.", "In our tests the cohesive energies of 22 transition metals missed by 0.4 eV per atom on average, and a compound carries its elements' errors in proportion.", "In our tests the cohesive energies of Th to Cm missed by up to 1 eV per atom.", "The states at the Fermi level are averaged over about 0.1 eV.", "A label such as N1 counts that element's sites, in the structure's order.", "The formation energy is relative to antiferromagnetic δ-Mn (lower in r²SCAN than its usual form), fcc Th and N₂ molecules.", "Our list of phases has no other structure of this formula, so none was compared.", "Thorium has no stable isotope, so this crystal is radioactive.", "r²SCAN can give a metal moments that are too large, or that the real one lacks, and can choose the wrong order."], "structure": {"cell": {"a": 3.561, "b": 3.805, "c": 12.781}, "sites": [["Mn", "2a", 0, 0, 0], ["Th", "4i", 0, 0, 0.3546], ["N", "2d", 0.5, 0, 0.5], ["N", "4i", 0, 0, 0.1633]], "relaxed_in": "r²SCAN", "before_relaxation": {"source": "a calculated one from the Materials Project", "space_group": "Immm", "cell": {"a": 3.539, "b": 3.876, "c": 12.738}, "sites": [["Mn", "2a", 0, 0, 0], ["Th", "4i", 0, 0, 0.3551], ["N", "2d", 0.5, 0, 0.5], ["N", "4i", 0, 0, 0.1631]]}}, "values": {"formation_energy_eV_per_atom": -1.563, "energy_above_hull_meV_per_atom": 0, "cohesive_energy_eV_per_atom": 6.48, "band_gap_eV": 0.0, "states_at_fermi_level_per_eV_per_atom": 0.25, "unenhanced_sommerfeld_coefficient_mJ_per_K2_per_mol_of_atoms": 0.59, "density_g_per_cm3": 10.76, "volume_Å3_per_atom": 14.43, "magnetic_order": "antiferromagnetic", "kind_of_order_is_decided_in_this_method": true, "net_moment_μB_per_formula_unit": 0.0, "formation_energy_with_spin_orbit_eV_per_atom": -1.56, "band_gap_with_spin_orbit_eV": 0.0, "states_at_fermi_level_with_spin_orbit_per_eV_per_atom": 0.25, "dimensions_of_bonding": 3, "is_polar": false, "nearest_neighbours_Å": {"Mn–N": 1.9, "Th–N": 2.44}, "neighbours": {"Mn": "4 N (2 at 1.90 and 2 at 2.09 Å) and 8 Th at 3.20 Å", "Th": "7 N (1 at 2.44, 2 at 2.57 and 4 at 2.62 Å), 4 Mn at 3.20 Å and 9 Th at 3.56 to 3.80 Å", "N1": "2 Mn at 1.90 Å (180° apart) and 4 Th at 2.57 Å", "N2": "1 Mn at 2.09 Å and 5 Th (1 at 2.44 and 4 at 2.62 Å)"}, "shortest_distances_of_other_pairs_Å": {"Mn–Mn": 3.56}, "lowest_mixture_of_other_formulas": [{"formula": "Th3N4", "space_group": "R-3m", "share_of_atoms": 0.583, "formation_energy_eV_per_atom": -1.84, "structure_is_from": "the Materials Project"}, {"formula": "MnThN2", "space_group": "P4/mmm", "share_of_atoms": 0.333, "formation_energy_eV_per_atom": -1.425, "structure_is_by_analogy": true}, {"formula": "Mn", "share_of_atoms": 0.083}], "energy_above_that_mixture_meV_per_atom": -15}, "measured": ["Measured: density 10.796 g/cm³ (from lattice constants).", "Measured: density 10.796 g/cm³ (U2CrN3 type, X-ray density, X-ray diffraction)."], "notes_on_the_results": {"notes": ["Through its 4 N, Mn shares edges with 8 Th, and corners with 2 Mn (Mn–N–Mn 180°) and 2 Th. Through its 7 N, Th shares faces with 2 Th, edges with 4 Mn and 7 Th, and corners with 1 Mn and 6 Th.", "The relaxed crystal is itself among the listed phases, one from the Materials Project, and the Materials Project or the COD lists a sample in its space group.", "It has no gap, as the valence and conduction bands overlap, by at least 0.64 eV.", "With spin–orbit coupling it has no gap, as the valence and conduction bands overlap by at least 0.65 eV. Without it there is none, as they overlap by at least 0.64 eV. The two overlaps come from different k-points, so a change in them needn't all be the coupling's."]}, "run_times": {"relaxation_and_ground_state": ["Our DFT code, r²SCAN single point, 6 runs: from 8 s (6 atoms, 480 k-points, light settings) to 23 s (12 atoms, 240 k-points, spin-polarised, light settings) on 4 vCPUs (AMD EPYC), summing to 72 s.", "Our DFT code, r²SCAN single point, 5 runs (spin-polarised): from 10 s (6 atoms, 1,125 k-points) to 15 s (12 atoms, 540 k-points) on 16 vCPUs (AMD EPYC), summing to 59 s.", "Our DFT code, r²SCAN relaxation, 4 runs (spin-polarised): from 11 s (6 atoms, 480 k-points, 6 steps) to 20 s (12 atoms, 540 k-points, 4 steps) on 16 vCPUs (AMD EPYC), summing to 64 s.", "Our DFT code, r²SCAN relaxation (6 atoms, 480 k-points, 7 steps): 14 s on 4 vCPUs (AMD EPYC).", "Our DFT code, r²SCAN single point with band energies, 3 runs (12 atoms, 540 k-points, spin-polarised): from 16 s (bands at 30 k-points) to 31 s (bands at 348 k-points) on 16 vCPUs (AMD EPYC), summing to 67 s.", "Our DFT code, r²SCAN single point with density of states (12 atoms, 135 k-points, 1,080-point k-mesh for the density of states, spin-polarised): 19 s on 16 vCPUs (AMD EPYC).", "Our DFT code, r²SCAN+SOC single point with density of states (12 atoms, 135 k-points, 1,080-point k-mesh for the density of states): 2.8 min on 16 vCPUs (AMD EPYC).", "Our DFT code, r²SCAN+SOC single point with band energies (12 atoms, 135 k-points, bands at 14 k-points): 69 s on 16 vCPUs (AMD EPYC).", "Together these used 2.1 vCPU-hours."]}}